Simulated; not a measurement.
{"formula": "Mg5SeS4", "space_group": "I4/mmm", "property": "point defect", "of": {"defect": "Fe on Mg's site", "site": ["Mg", "2a", 0, 0, 0]}, "method": {"name": "r²SCAN supercell at one k-point, searched from several starting structures in PBEsol, corrected for its size, and set against HSE06's band edges", "program": "VASP 6.6.1, with our DFT code for the band edges and the permittivity, and pydefect 0.10.1 for the correction", "known_error": "Twenty-nine levels of Ti to Cu, nearly all in tetrahedral semiconductors, were 0.2 eV from measured ones on average, but both in gaps of over 3.5 eV were 0.8 too high; formation energies were 0.5 eV off for Schottky and Frenkel pairs, nearly all in halides, and a like calculation of neutral oxygen vacancies was 0.8 eV off."}, "notes": ["Aligned by the mean electrostatic potential, HSE06's valence-band top lies 0.40 eV below r²SCAN's, and its conduction-band bottom 0.07 eV below r²SCAN's, whose gap is 3.19 eV with the supercell's settings. Unless it is said below, a deep level stays put while those edges move, so its depth changes by that edge's shift.", "The remaining notes are on the crystal's structure and ground state.", "The gap in r²SCAN is typically 20 to 30% too narrow, by our tests."], "caution": "Some of these results are doubtful; see the notes after them.", "values": {"host_band_gap_eV": 3.51, "stable_charges": [2, 1, 0, -1], "transition_levels": [{"charges": "+2/+1", "above_valence_band_eV": 0.2, "below_conduction_band_eV": 3.32}, {"charges": "+1/0", "above_valence_band_eV": 1.23, "below_conduction_band_eV": 2.28}, {"charges": "0/-1", "above_valence_band_eV": 3.04, "below_conduction_band_eV": 0.47}], "formation_energy_with_fermi_level_at_valence_band_top_eV": {"+3": -0.76, "+2": -0.88, "+1": -0.69, "0": 0.54, "-1": 3.58}, "formation_energy_with_fermi_level_in_mid_gap_eV": 0.54, "growth_for_these_energies": {"favours_the_defect": "most", "chemical_potentials_from_elements_at_0_K_eV": {"Fe": 0.0, "Mg": -2.12}, "in_equilibrium_with": ["the phases into which the crystal would decompose, in its place", "solid MgSe from the Materials Project", "solid FeSe from the Materials Project"]}, "unpaired_electrons": {"+2": 4, "+1": 5, "0": 4, "-1": 3}, "capture_of_a_carrier": {"charge_before": 1, "captures": "electron", "zero_phonon_line_eV": 2.28, "relaxation_energy_eV": 0.41, "mean_phonon_energy_meV": 40, "huang_rhys_factor": 10.4, "classical_barrier_to_nonradiative_capture_eV": 2.13, "emission_peak_if_radiative_eV": 1.87, "emission_width_at_300_K_eV": 0.37}}, "structure": {"cell": {"a": 3.722, "c": 26.274}, "sites": [["Mg", "2a", 0, 0, 0], ["Mg", "4e", 0, 0, 0.2003], ["Mg", "4e", 0, 0, 0.3964], ["Se", "2b", 0, 0, 0.5], ["S", "4e", 0, 0, 0.1018], ["S", "4e", 0, 0, 0.2989]], "relaxed_in": "r²SCAN", "starting_structure": "a calculated one from the Alexandria database"}, "ground_state": {"method": "r²SCAN", "program": "our DFT code", "energy_above_hull_meV_per_atom": 13, "magnetic_order": "none"}, "notes_on_the_results": {"notes": ["Charges from +4 to −2 were calculated, in a supercell of 90 atoms whose images lie 11.2 Å apart. There, at one mean-value k-point, away from Γ, VASP relaxed 40 defect structures with PBEsol, and then, with r²SCAN, the best at each charge that the defect held. A relaxation stops, often at its first step in the second functional, once it is predicted to gain under 4 meV more in the first or 8 meV in the second, and that gain is counted. One that runs out of steps may have up to 50 meV left. The size correction (after Kumagai and Oba) uses a static permittivity of 15.5 to 15.9 by axis. Of three sites it is on the one that is lowest at a charge of 0, by 0.32 and 0.32 eV in PBEsol. Its other charges were started only there, and on another site its levels may differ.", "At a charge of 0, with four unpaired electrons and 93% of the atoms' spin on one Fe, it has 4 Se at 2.61 Å and 2 S at 2.63 Å, where Mg had 4 Se at 2.63 Å and 2 S at 2.68 Å. At a charge of −1, with three unpaired electrons and 97% of the atoms' spin on one Fe, it has 4 Se at 2.64 Å and 2 S at 2.72 Å, where Mg had 4 Se at 2.63 Å and 2 S at 2.68 Å. At a charge of +1, with five unpaired electrons and 85% of the atoms' spin on one Fe, it has 4 Se at 2.57 Å and 2 S at 2.59 Å, where Mg had 4 Se at 2.63 Å and 2 S at 2.68 Å. At a charge of +2, with four unpaired electrons and 90% of the atoms' spin on one Fe, it has 4 Se at 2.48 Å and 2 S at 2.55 to 2.71 Å, where Mg had 4 Se at 2.63 Å and 2 S at 2.68 Å.", "These energies put the crystal 13 meV per atom above its competing phases of other formulas, which is within the functional's error, so it is taken as level with them, which narrows the chemical potentials' range or fixes them.", "At a charge of +1 the defect can capture an electron from the conduction-band bottom, which frees 2.28 eV. The atoms then move, by 1.2 amu^½ Å in mass-weighted distance, and give 0.41 eV to phonons, so the emission peaks at 1.87 eV. Of that relaxation, 0.22 eV is the correction for the cell's size, mostly for the ions' polarisation beyond it. The motion and its forces are only those within the cell. By the forces that set off that motion, the phonons' mean energy is 40 meV, and so the Huang–Rhys factor is 10. That makes the band 0.30 eV wide at half its height in the cold, and 0.37 eV at 300 K. The two states' parabolas cross 2.1 eV up, which is the classical barrier to capture without light. Any error in HSE06's gap passes into these energies. Stiff modes rule the phonons' mean energy, so the Huang–Rhys factor is a lower bound. This isn't the light of a transition within Fe's own d or f shells, which wasn't calculated. In our tests in GaN, this method's emission peaks were 0.15 to 0.9 eV too low.", "At a charge of −2 at least one starting structure didn't settle, or rearranged the whole cell, and is left out. Where Fe has a partly filled d or f shell, its levels are less sure, since r²SCAN misplaces such a shell. That near the valence-band top, and at so high a charge, (+2/+1) may not lie in the gap at all, given the error of the correction for the cell's size.", "With the Fermi level at the valence-band top, the formation energy is 0.65 eV at a charge of +4. By these runs that charge is never stable, and in a larger cell the defect may not keep it.", "With the Fermi level less than 0.69 eV above the valence-band top its energy is below zero, so it would form until it had pushed the Fermi level back.", "At a charge of +3, where it isn't stable, the last carriers may be the band's own, which only so small a cell holds near the defect. The level (+2/+1) lies inside r²SCAN's own valence band, and would leave the gap if it moved with that edge to HSE06's. An electron that might trap itself beside it wasn't sought. Only the nearest neighbours are listed, so longer bonds may be left out. HSE06 often makes so wide a gap too narrow, by a few tenths of an eV or, in the widest, by over 2 eV, so levels may lie further from one edge or both than is given, and one just inside the true gap may be missed. The edges' error also passes into the formation energies of charged states, and of those with a shallow or localised carrier."]}, "run_times": {"this_property": ["Our DFT code, r²SCAN single point (10 atoms, 49 k-points): 6 s on 4 vCPUs (AMD EPYC).", "Our DFT code, HSE06 single point with band energies (10 atoms, 25 k-points, bands at 4 k-points): 22 s on 16 vCPUs (AMD EPYC).", "Our DFT code, r²SCAN single point with band energies (10 atoms, 144 k-points, bands at 4 k-points): 6 s on 4 vCPUs (AMD EPYC).", "Our DFT code, r²SCAN DFPT Γ-point phonons, permittivity and Born charges with their ground state (10 atoms, 49 k-points, further k-points of its own for the field's response): 23 s on 16 vCPUs (Intel Xeon).", "pydefect, finite-size charge corrections, 42 runs: 2 to 3 s each on 4 vCPUs (AMD EPYC), summing to 1.8 min.", "Its runs, timed or not, include those on the perfect crystal, and any on an element, but not those behind its hull of competing phases."]}}